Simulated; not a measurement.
{"formula": "K2CuFeCl6", "space_group": "Fm-3m", "property": "magnetic ground state among collinear orders", "method": {"name": "r²SCAN+U (U = 2.5 eV on Fe)", "program": "dft", "known_error": "On oxides and halides with a U in our tests, it told rightly whether a magnet has a net moment or is an antiferromagnet in 158 of 184, missed measured ordered moments by 0.3 μB on average, and gave an order to 10 of 11 that really have none. Its competing phases and elements may have used any of our builds. Put on one zero, their energies agreed within 0.13 meV per atom in nine of ten, but about one magnetic run in fifty ended in another state."}, "notes": ["The moments are spins alone, and a site's is that within a sphere whose radius is about 0.4 of its atom's shortest bond.", "r²SCAN binds monovalent Cu in halides too weakly against divalent Cu and the metal, by 0.3 to 0.5 eV for each Cu atom in our tests against measurement. So it makes the real CuCl, CuBr and CuI unstable, and halides with less Cu too stable.", "In our tests on five chlorides and bromides, the gap in r²SCAN with a U was up to 1.5 eV too narrow."], "caution": "Some of these results are doubtful; see the notes after them.", "structure": {"cell": {"a": 9.775}, "sites": [["K", "8c", 0.25, 0.25, 0.25], ["Cu", "4a", 0, 0, 0], ["Fe", "4b", 0.5, 0.5, 0.5], ["Cl", "24e", 0.2525, 0, 0]], "relaxed_in": "r²SCAN+U (U = 2.5 eV on Fe)", "starting_structure": "a calculated one from the Open Quantum Materials Database"}, "values": {"magnetic_order": "antiferromagnetic", "kind_of_order_is_decided_in_this_method": true, "net_moment_μB_per_formula_unit": 0.0, "site_moments_μB": {"Cu": [0.05, -0.05], "Fe": [3.9, -3.9], "Cl": [0.07, -0.07]}, "list_of_orders": [{"order": "the ground state's order (spins opposed in 2/3 of the Fe–Fe pairs at 6.92 Å)", "energy_meV_per_magnetic_atom": -66}, {"order": "spins opposed in half of the Fe–Fe pairs at 6.92 Å", "energy_meV_per_magnetic_atom": -46}, {"order": "parallel spins", "energy_meV_per_magnetic_atom": 0}, {"order": "no moments", "energy_meV_per_magnetic_atom": 2627}]}, "ground_state": {"method": "r²SCAN+U", "program": "dft", "energy_above_hull_meV_per_atom": 45}, "notes_on_the_results": {"notes": ["By their coarse meshes of k-points, the list's energies can be several meV off.", "Another structure of this formula, one from our own calculations in space group P4/mnc, lies 27 meV per atom below the crystal.", "Spins are opposed in 2/3 of the Fe–Fe pairs at 6.91 Å and in none at 9.78 Å. The spins form alternating (100) layers, 4.9 Å apart. With its spins parallel, the net moment is 5.00 μB per formula unit, which counts the spin outside the spheres too.", "This is the lowest state found from four collinear starts. The list's distances and energies, per Fe, are from rougher runs with fewer k-points, on the structure relaxed from parallel spins. With the two compared states relaxed and with the full k-points, this state lies 71 meV per Fe below parallel spins. In the list, the state at +2627 is a metal.", "In its magnetic order, a distortion strains the crystal by up to 1.5% and shifts atoms by up to 0.05 Å, which is averaged out in the structure that is given. Before that averaging, Fe has 6 Cl (4 at 2.41 and 2 at 2.44 Å)."]}}